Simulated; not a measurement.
{"formula": "KNdTe2", "space_group": "R-3m", "property": "electronic permittivity and Born charges", "method": {"name": "HSE06 perturbation theory, with the ions held, on the structure from r²SCAN+rVV10", "program": "our DFT code", "known_error": "In our tests of HSE06 on 19 crystals without moments, the electronic permittivity was typically 2% from the measured one, and at worst 35% too low, but no tested crystal had 4f in the core."}, "notes": ["The indices and the reflectance, at normal incidence, hold well below the gap and above the vibrations, and the polarisability is by Clausius and Mossotti's relation. A single permittivity is a mean over directions, and the single index and the reflectance follow from the mean electronic permittivity. The principal indices are listed lowest first, and the birefringence is their spread.", "Tensors have x along a and y in the plane of a and b, and a Born tensor is that of the atom at its site's listed position, with a row for each direction of the field.", "The structure's stability wasn't tested in HSE06.", "The values leave out spin–orbit coupling.", "The remaining notes are on the crystal's structure and ground state.", "Nd is calculated as trivalent, with its 4f electrons held in the core, so their moment and levels are left out. Its PAW file is pslibrary's, regenerated with an added f projector that was set by agreement with VASP.", "The gap in r²SCAN+rVV10 is typically 20 to 30% too narrow, by our tests.", "With spin–orbit coupling a gap in r²SCAN+rVV10 is usually too narrow, so it needn't be nearer the real one than the gap without.", "The ground state's values with spin–orbit coupling are our DFT code's without it, plus the changes that VASP finds in r²SCAN, since our DFT code can't add it with our PAW files that hold 4f electrons in the core."], "caution": "The crystal's structure or ground state is in some doubt; see the notes after the results.", "structure": {"cell": {"a": 4.583, "c": 24.335}, "sites": [["K", "3a", 0, 0, 0], ["Nd", "3b", 0, 0, 0.5], ["Te", "6c", 0, 0, 0.2395]], "relaxed_in": "r²SCAN+rVV10", "starting_structure": "a measured one from the Crystallography Open Database"}, "values": {"electronic_permittivity": 5.87, "refractive_index": 2.42, "principal_refractive_indices": [2.163, 2.544, 2.544], "birefringence": 0.382, "reflectance_below_the_gap": 0.173, "electronic_polarisability_Å3_per_formula_unit": 21.8, "electronic_permittivity_tensor": [[6.47, 0, 0], [0, 6.47, 0], [0, 0, 4.68]], "born_charges_e": [{"site": "K", "mean": 1.27, "tensor": [[1.01, 0, 0], [0, 1.01, 0], [0, 0, 1.78]]}, {"site": "Nd", "mean": 3.62, "tensor": [[4.53, 0, 0], [0, 4.53, 0], [0, 0, 1.79]]}, {"site": "Te", "mean": -2.44, "tensor": [[-2.77, 0, 0], [0, -2.77, 0], [0, 0, -1.79]]}]}, "ground_state": {"method": "r²SCAN+rVV10", "program": "our DFT code", "energy_above_hull_meV_per_atom": 0, "magnetic_order_without_4f_moments": "none"}, "notes_on_the_results": {"notes": ["The field's first k-mesh was too coarse, so HSE06's response is from a finer one.", "The remaining notes are on the crystal's structure and ground state.", "The ground state's band edges weren't searched for again with spin–orbit coupling, so its gap with that may be too wide."]}, "run_times": {"this_property": ["Our DFT code, HSE06 single point (4 atoms, 32 k-points): 8 s on 16 vCPUs (AMD EPYC).", "Our DFT code, HSE06 DFPT permittivity and Born charges with their ground state (4 atoms, 32 k-points): 2.0 min on 16 vCPUs (Intel Xeon).", "Our DFT code, HSE06 DFPT permittivity and Born charges with their ground state (4 atoms, 108 k-points, 864-point k-mesh for the field's response in a reduced basis, 1,176-point k-mesh for the sum of the electric susceptibility, 3×3×3 k-mesh for the exact exchange in that response): 6.1 min on 32 vCPUs (Intel Xeon).", "Our DFT code, r²SCAN DFPT permittivity and Born charges with their ground state, 2 runs (4 atoms): 17 s (32 k-points) and 4.2 min (108 k-points, 864-point k-mesh for the field's response in a reduced basis, 1,176-point k-mesh for the sum of the electric susceptibility) on 4 vCPUs (AMD EPYC).", "Together these used 4.1 vCPU-hours."]}}